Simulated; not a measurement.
{"formula": "ScMgGe2", "space_group": "P4/mmm", "property": "relaxed structure and formation energy", "method": {"name": "r²SCAN", "program": "dft", "known_error": "On alloys and other crystals with few anions or none in our tests, it missed measured formation enthalpies by 0.05 eV per atom and volumes by 1.5% on average. Its competing phases and elements may have used any of our builds. Put on one zero, their energies agreed within 0.13 meV per atom in nine of ten, but about one magnetic run in fifty ended in another state."}, "notes": ["A learned potential took the relaxation's first steps, and DFT finished it. No distortion of lower symmetry was looked for, except any that an order of spins or orbitals brings, so the crystal may be unstable against one.", "The hull is built from a list of measured and predicted phases of these elements, in the same method. Most of those were relaxed by a learned potential and then loosely by DFT, which in a few left the potential's cell as it was.", "In our tests the cohesive energies of 22 transition metals missed by 0.4 eV per atom on average, and a compound carries its elements' errors in proportion.", "The states at the Fermi level are averaged over about 0.1 eV.", "The formation energy is relative to hcp Sc (ferromagnetic in r²SCAN, unlike the real metal; the moments lower that metal by about 40 meV per Sc atom), hcp Mg and diamond Ge.", "Our list of phases has no other structure of this formula, so none was compared."], "structure": {"cell": {"a": 4.357, "c": 3.879}, "sites": [["Sc", "1a", 0, 0, 0], ["Mg", "1c", 0.5, 0.5, 0], ["Ge", "2e", 0, 0.5, 0.5]], "relaxed_in": "r²SCAN", "before_relaxation": {"source": "a calculated one from the Alexandria database", "space_group": "P4/mmm", "cell": {"a": 4.352, "c": 3.932}, "sites": [["Sc", "1a", 0, 0, 0], ["Mg", "1c", 0.5, 0.5, 0], ["Ge", "2e", 0, 0.5, 0.5]]}}, "values": {"formation_energy_eV_per_atom": -0.429, "energy_above_hull_meV_per_atom": 150, "cohesive_energy_eV_per_atom": 3.8, "band_gap_eV": 0.0, "states_at_fermi_level_per_eV_per_atom": 0.48, "unenhanced_sommerfeld_coefficient_mJ_per_K2_per_mol_of_atoms": 1.14, "density_g_per_cm3": 4.84, "volume_Å3_per_atom": 18.41, "magnetic_order": "none", "dimensions_of_bonding": 3, "is_polar": false, "nearest_neighbours_Å": {"Mg–Ge": 2.92, "Sc–Ge": 2.92}, "neighbours": {"Sc": "8 Ge at 2.92 Å and 4 Mg at 3.08 Å", "Mg": "8 Ge at 2.92 Å and 4 Sc at 3.08 Å [cuboctahedron]", "Ge": "4 Sc at 2.92 Å, 4 Mg at 2.92 Å and 4 Ge at 3.08 Å [cuboctahedron]"}, "shortest_distances_of_other_pairs_Å": {"Sc–Sc": 3.88, "Mg–Mg": 3.88}, "lowest_mixture_of_other_formulas": [{"formula": "ScGe", "space_group": "Cmcm", "share_of_atoms": 0.5, "formation_energy_eV_per_atom": -0.895, "structure_is_from": "the Materials Project"}, {"formula": "Mg2Ge", "space_group": "Fm-3m", "share_of_atoms": 0.375, "formation_energy_eV_per_atom": -0.351, "structure_is_from": "the Materials Project"}, {"formula": "Ge", "share_of_atoms": 0.125}], "energy_above_that_mixture_meV_per_atom": 150}, "notes_on_the_results": {"notes": ["No lower state came from starting with parallel or opposed spins."]}, "run_times": {"relaxation_and_ground_state": ["The learned potential PET-MAD, first guess at the structure, which DFT may not use (4 atoms): 13 s on 4 vCPUs (Intel Xeon).", "r²SCAN single point, 8 runs: from 4 s (4 atoms, 432 k-points, spin-polarised, light settings) to 9 s (8 atoms, 216 k-points, spin-polarised, light settings) on 4 vCPUs, summing to 55 s.", "r²SCAN relaxation (4 atoms, 500 k-points, 5 steps): 8 s on 4 vCPUs (AMD EPYC).", "r²SCAN relaxation (4 atoms, 2,816 k-points, 4 steps): 9 s on 16 vCPUs (AMD EPYC).", "r²SCAN single point with band energies (4 atoms, 588 k-points, bands at 270 k-points): 10 s on 4 vCPUs (AMD EPYC).", "Together these used 8.1 vCPU-minutes."]}}